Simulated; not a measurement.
{"material": "amorphous SiO₂/largely crystalline HfO₂ with an oxide layer of 75% Tb and 25% Ti", "family": "dipole layers between amorphous silica and largely crystalline hafnia", "design": {"dopant": "Ti", "codopant": "Tb", "share": 75}, "added_cations_1e14_per_cm2": {"Tb": 5.44, "Ti": 1.81}, "method": "Learned potentials made this structure. NEP89 quenched the two films, and PET-MAD relaxed them, and then, with every mass set to 25 u, melted the middle of the stack at 5000 K, held it at 3200 K for 4.5 ps, cooled it to 1400 K in 9 ps and then to 100 K, and relaxed it. r²SCAN in our DFT code at 500 eV (PAW, Γ point, dipole correction) then relaxed it for up to 12 steps, towards 0.12 eV/Å. Atoms tagged 0 stayed where the potentials put them, and those tagged 2 moved as one body. The undoped stacks' and crystalline oxides' values were calculated beforehand in our DFT code, with the same PAW files. A threshold shift is the vacuum step of a blank, which is the same stack with a layer of HfO₂, less this stack's. The learned potential is poor for open 4f shells, so it melted Y in place of Tb, and only the DFT relaxation tells the two apart. There Tb is trivalent, with its 4f electrons held in the core, so their levels are left out of the gap.", "check_against_measurements": "This method missed its check: for six elements, differences between mean shifts were 0.32 V off, where 0.25 was allowed and predicting no change gives 0.44. That supports a large change's direction, and not its size. The other quantities are unchecked. No measured shift was compared for Tb. Measured with Ti alone, in other stacks: about +0.25 V for 1 nm of its oxide (Maeng et al., Applied Physics Letters 96, 082905, 2010).", "limits": "There is no silicon channel, gate metal or fixed charge, and the layer was put at the interface by hand. The potentials have no explicit long-range electrostatics. PET-MAD's energies favour large dipoles more than r²SCAN's do, so it probably exaggerates differences between layers. The slab's free faces can set its gap. The melt's height is fixed by an assumed volume for each oxide, which the added thickness mostly repeats.", "note": "This is one small glass. Its step scatters from glass to glass by 0.6 to 1.2 V, depending on the layer, so only the mean of many is a prediction. A state's shares are as our DFT code divides it among the atoms, and another division would give other shares.", "caution": "Some of these results are doubtful; see the notes after them.", "zero_of_the_shifts": "The blank only adds HfO₂ to HfO₂, which should shift nothing, yet its vacuum step lies 0.26 ± 0.05 V from that of the stack with no layer, for an unknown cause. So the zero of these shifts is unsure by about that much, and those from the blank were mostly more negative than the measured ones. This layer's mean shift is negative from the blank and positive from the stack with no layer, so the calculation doesn't show which way it moves a threshold.", "threshold_shift_of_all_cells_V": {"mean": -0.257, "standard_error": 0.068, "cells": 128, "mean_from_the_stack_with_no_layer": 0.008}, "r2SCAN": {"vacuum_step_hafnia_less_silica_eV": -1.756, "slab_gap_eV": 3.391, "highest_filled_state_shares": {"Si": 0.03, "O": 0.95, "Hf": 0.0, "Tb": 0.01, "Ti": 0.01}, "lowest_empty_state_shares": {"Si": 0.01, "O": 0.18, "Hf": 0.01, "Tb": 0.01, "Ti": 0.79}, "threshold_shift_V": 0.515, "largest_force_left_eV_per_angstrom": 0.096, "dopants": {"Tb": {"effective_coordination_number": 5.37, "oxygen_bond_angstrom": 2.276, "share_of_its_oxygens_on_Si": 0.63, "share_of_its_oxygens_on_Hf": 0.3}, "Ti": {"effective_coordination_number": 3.78, "oxygen_bond_angstrom": 1.856, "share_of_its_oxygens_on_Si": 0.44, "share_of_its_oxygens_on_Hf": 0.33}}, "Si_O_Si_bridges": 40, "oxygens_on_one_Si": 16, "O_O_bonds": 0}, "structure_from_the_learned_potentials": {"cell_angstrom": [10.5, 10.5, 29.0], "elements": "Si Si O O O O Si Si O Si Si Si O O Si O O O O O Si Si Si O Si Si O O Si Si O Si O O O O O Si Si O O O O O O O O O O O Si O Si O O O Si O O O Si O O O O O O O O Si Si O O O O O Hf Hf Hf O O O Hf O O O O O Hf O Hf O Hf O O O O Hf O O Hf O Hf Hf Hf O O Hf Hf O Hf O O O O O Hf O O O O O Hf Hf Hf O Hf O Hf O O O O O O Hf O O O O O Hf O Hf O O O Tb Tb O Tb Ti O O Tb O O Tb Ti O O O O O Tb", "tags": "111011101000100000101010100111110001000011100110010010100101111001100101112111111212122221212121122212221112112222121112212121122211112222221121111111111111111111111", "positions_angstrom": [[0.453, 1.403, 10.297], [8.177, 1.063, 9.129], [1.791, 5.615, 9.429], [2.651, 1.291, 7.146], [3.515, 0.797, 18.067], [7.832, 8.586, 12.933], [5.279, 0.291, 12.423], [8.625, 1.405, 6.036], [4.352, 6.303, 16.737], [2.862, 2.906, 7.076], [1.826, 6.92, 8.429], [10.411, 3.842, 5.986], [4.249, 1.366, 11.885], [6.499, 3.457, 7.309], [7.624, 4.631, 7.354], [4.256, 3.054, 6.155], [7.015, 5.874, 6.53], [8.949, 10.359, 5.614], [5.687, 9.428, 11.554], [7.37, 8.236, 5.488], [10.385, 1.868, 13.436], [3.783, 0.12, 7.183], [2.073, 4.008, 9.707], [3.461, 9.398, 6.152], [6.872, 8.324, 11.656], [7.291, 8.768, 8.694], [8.755, 1.414, 7.679], [1.868, 6.727, 12.945], [8.996, 4.61, 13.015], [7.758, 4.018, 10.268], [9.374, 3.148, 13.69], [6.111, 5.328, 12.39], [2.096, 7.242, 5.283], [6.136, 8.044, 7.804], [7.091, 1.838, 5.55], [9.859, 5.598, 13.977], [9.135, 4.276, 6.899], [0.604, 6.722, 5.77], [6.324, 7.329, 6.34], [3.176, 3.6, 8.535], [3.662, 1.95, 15.061], [0.164, 1.592, 11.9], [7.663, 2.434, 9.878], [7.843, 4.937, 8.917], [9.776, 2.42, 5.404], [7.518, 8.12, 10.178], [1.595, 8.369, 9.11], [1.421, 3.504, 6.569], [3.222, 7.095, 7.606], [8.957, 4.383, 11.385], [3.409, 7.758, 6.128], [8.639, 8.682, 7.735], [4.57, 7.623, 15.823], [4.869, 7.239, 5.619], [4.576, 9.999, 13.753], [10.0, 7.893, 5.505], [8.78, 8.806, 6.086], [1.649, 0.369, 10.014], [7.026, 10.352, 8.942], [6.404, 4.421, 11.08], [2.085, 1.695, 15.364], [5.986, 6.93, 11.952], [0.808, 2.873, 9.628], [5.224, 0.85, 6.959], [3.758, 9.966, 8.644], [1.406, 2.275, 13.956], [2.618, 3.876, 11.189], [0.204, 5.249, 5.15], [0.657, 6.54, 7.387], [2.572, 9.543, 9.745], [5.748, 2.313, 6.437], [9.551, 0.663, 9.888], [1.393, 2.637, 16.474], [8.989, 3.888, 18.024], [7.988, 2.474, 23.845], [1.075, 4.379, 18.241], [7.474, 5.839, 18.254], [4.924, 4.152, 19.694], [4.921, 7.666, 19.703], [3.626, 3.964, 18.01], [3.147, 7.717, 18.492], [2.738, 5.978, 23.839], [10.416, 7.731, 19.677], [10.43, 2.476, 23.788], [0.966, 0.647, 18.232], [7.99, 5.972, 23.84], [2.732, 9.477, 23.842], [10.384, 7.729, 21.831], [9.135, 7.725, 23.418], [0.976, 6.033, 20.189], [6.548, 9.473, 22.318], [1.013, 2.499, 20.1], [9.136, 0.722, 23.42], [6.406, 4.103, 18.217], [7.661, 4.22, 22.028], [1.506, 5.821, 16.086], [8.221, 9.18, 16.296], [3.882, 0.725, 23.418], [5.134, 0.724, 21.833], [7.663, 0.721, 22.032], [2.285, 2.469, 18.47], [5.135, 7.723, 21.831], [3.882, 7.726, 23.415], [3.884, 4.226, 23.419], [10.107, 0.682, 19.701], [6.295, 9.463, 20.109], [6.677, 0.971, 12.826], [1.298, 5.978, 22.312], [7.443, 9.585, 18.241], [6.313, 5.94, 20.146], [6.548, 5.972, 22.317], [7.662, 7.725, 22.03], [5.134, 4.224, 21.835], [10.386, 0.725, 21.832], [1.08, 9.483, 20.199], [10.431, 5.977, 23.785], [2.761, 5.794, 17.864], [9.013, 9.29, 19.529], [3.807, 9.528, 19.979], [2.412, 7.729, 22.024], [2.413, 0.728, 22.026], [3.841, 5.839, 19.741], [6.547, 2.471, 22.318], [7.623, 2.419, 18.63], [1.296, 9.478, 22.313], [9.006, 2.424, 20.073], [4.899, 0.739, 19.734], [10.426, 9.478, 23.787], [1.299, 2.477, 22.314], [2.737, 2.477, 23.844], [4.456, 9.105, 16.587], [5.92, 7.535, 14.939], [9.079, 6.141, 19.412], [8.5, 5.948, 16.526], [5.173, 9.473, 23.785], [9.135, 4.222, 23.415], [5.179, 2.473, 23.792], [5.181, 5.977, 23.791], [7.984, 9.474, 23.85], [2.413, 4.227, 22.028], [3.748, 2.448, 20.0], [10.224, 4.284, 19.717], [10.385, 4.223, 21.829], [2.402, 9.571, 18.524], [6.514, 7.677, 18.218], [10.476, 8.148, 14.912], [6.321, 0.787, 18.279], [10.312, 4.47, 16.282], [8.206, 7.204, 14.822], [3.122, 8.943, 11.112], [7.667, 10.452, 14.331], [4.477, 0.181, 15.506], [6.305, 2.455, 20.211], [8.822, 0.804, 18.012], [10.426, 9.841, 16.316], [1.967, 0.113, 15.666], [4.738, 4.957, 13.076], [3.806, 7.745, 12.673], [1.391, 7.013, 14.582], [0.68, 8.381, 17.896], [6.101, 0.689, 15.653], [7.468, 5.214, 13.358], [3.193, 7.719, 14.855], [9.767, 0.728, 14.415], [3.537, 3.095, 12.844]]}, "structure_after_r2SCAN": {"cell_angstrom": [10.5, 10.5, 29.0], "elements": "Si Si O O O O Si Si O Si Si Si O O Si O O O O O Si Si Si O Si Si O O Si Si O Si O O O O O Si Si O O O O O O O O O O O Si O Si O O O Si O O O Si O O O O O O O O Si Si O O O O O Hf Hf Hf O O O Hf O O O O O Hf O Hf O Hf O O O O Hf O O Hf O Hf Hf Hf O O Hf Hf O Hf O O O O O Hf O O O O O Hf Hf Hf O Hf O Hf O O O O O O Hf O O O O O Hf O Hf O O O Tb Tb O Tb Ti O O Tb O O Tb Ti O O O O O Tb", "tags": "111011101000100000101010100111110001000011100110010010100101111001100101112111111212122221212121122212221112112222121112212121122211112222221121111111111111111111111", "positions_angstrom": [[0.444, 1.406, 10.176], [8.191, 1.03, 9.115], [1.785, 5.608, 9.413], [2.651, 1.291, 7.146], [4.034, 0.734, 17.496], [8.047, 8.574, 12.777], [5.442, 0.246, 12.296], [8.625, 1.405, 6.036], [4.651, 6.219, 16.477], [2.862, 2.906, 7.076], [1.826, 6.92, 8.429], [10.411, 3.842, 5.986], [4.428, 1.306, 11.713], [6.499, 3.457, 7.309], [7.624, 4.631, 7.354], [4.256, 3.054, 6.155], [7.015, 5.874, 6.53], [8.949, 10.359, 5.614], [5.783, 9.307, 11.495], [7.37, 8.236, 5.488], [10.544, 1.868, 13.292], [3.783, 0.12, 7.183], [2.039, 4.0, 9.666], [3.461, 9.398, 6.152], [7.026, 8.258, 11.582], [7.291, 8.768, 8.694], [8.755, 1.414, 7.679], [2.122, 6.704, 12.712], [9.214, 4.603, 12.889], [7.828, 3.975, 10.233], [9.638, 3.201, 13.697], [6.295, 5.29, 12.404], [2.096, 7.242, 5.283], [6.136, 8.044, 7.804], [7.091, 1.838, 5.55], [10.157, 5.625, 13.709], [9.135, 4.276, 6.899], [0.604, 6.722, 5.77], [6.324, 7.329, 6.34], [3.176, 3.6, 8.535], [3.892, 1.921, 14.808], [0.081, 1.671, 11.743], [7.711, 2.405, 9.857], [7.843, 4.937, 8.917], [9.776, 2.42, 5.404], [7.634, 8.063, 10.106], [1.615, 8.362, 9.133], [1.421, 3.504, 6.569], [3.222, 7.095, 7.606], [9.082, 4.32, 11.289], [3.409, 7.758, 6.128], [8.639, 8.682, 7.735], [4.794, 7.556, 15.587], [4.869, 7.239, 5.619], [4.817, 10.023, 13.688], [10.0, 7.893, 5.505], [8.78, 8.806, 6.086], [1.666, 0.403, 9.961], [7.026, 10.352, 8.942], [6.508, 4.331, 11.118], [2.326, 1.564, 15.035], [6.184, 6.857, 11.891], [0.775, 2.877, 9.503], [5.224, 0.85, 6.959], [3.758, 9.966, 8.644], [1.629, 2.158, 13.659], [2.563, 3.815, 11.151], [0.204, 5.249, 5.15], [0.657, 6.54, 7.387], [2.577, 9.566, 9.737], [5.748, 2.313, 6.437], [9.578, 0.585, 9.81], [1.613, 2.445, 16.169], [9.391, 3.746, 17.712], [8.452, 2.275, 23.476], [1.488, 4.171, 17.896], [7.922, 5.635, 17.978], [5.367, 3.944, 19.318], [5.317, 7.457, 19.363], [4.033, 3.805, 17.66], [3.422, 7.481, 18.345], [3.202, 5.779, 23.47], [10.977, 7.572, 19.298], [10.894, 2.277, 23.419], [1.496, 0.457, 17.917], [8.454, 5.773, 23.471], [3.196, 9.278, 23.473], [10.848, 7.53, 21.462], [9.599, 7.526, 23.049], [1.479, 5.828, 19.799], [7.012, 9.274, 21.948], [1.468, 2.31, 19.744], [9.6, 0.524, 23.051], [6.847, 3.899, 17.869], [8.125, 4.021, 21.659], [1.823, 5.683, 15.796], [8.503, 9.057, 16.028], [4.346, 0.526, 23.049], [5.598, 0.524, 21.464], [8.127, 0.522, 21.663], [2.698, 2.312, 18.089], [5.598, 7.524, 21.462], [4.346, 7.527, 23.046], [4.348, 4.027, 23.05], [10.619, 0.477, 19.362], [6.742, 9.252, 19.797], [6.881, 0.9, 12.588], [1.762, 5.779, 21.943], [7.892, 9.347, 18.006], [6.768, 5.73, 19.801], [7.012, 5.773, 21.948], [8.126, 7.526, 21.661], [5.598, 4.025, 21.466], [10.849, 0.526, 21.463], [1.553, 9.294, 19.838], [10.895, 5.778, 23.416], [3.097, 5.608, 17.596], [9.509, 9.074, 19.187], [4.274, 9.4, 19.462], [2.876, 7.53, 21.654], [2.877, 0.529, 21.657], [4.309, 5.623, 19.419], [7.011, 2.272, 21.949], [8.097, 2.217, 18.293], [1.76, 9.279, 21.944], [9.465, 2.224, 19.727], [5.363, 0.577, 19.366], [10.89, 9.279, 23.418], [1.763, 2.278, 21.946], [3.201, 2.278, 23.474], [4.583, 8.99, 16.448], [6.13, 7.596, 14.7], [9.564, 5.981, 19.081], [8.887, 5.833, 16.245], [5.637, 9.274, 23.416], [9.599, 4.023, 23.046], [5.643, 2.274, 23.422], [5.645, 5.778, 23.422], [8.447, 9.275, 23.481], [2.877, 4.028, 21.659], [4.179, 2.228, 19.606], [10.657, 4.111, 19.37], [10.849, 4.024, 21.46], [2.938, 9.378, 17.94], [6.913, 7.477, 17.902], [10.721, 8.104, 14.647], [6.824, 0.56, 17.976], [10.632, 4.334, 15.909], [8.525, 7.197, 14.621], [3.155, 9.044, 11.117], [7.86, 10.418, 14.153], [4.733, 0.252, 15.467], [6.757, 2.268, 19.85], [9.329, 0.602, 17.673], [10.718, 9.806, 16.063], [2.265, -0.016, 15.326], [4.933, 4.937, 13.108], [4.037, 7.797, 12.54], [1.613, 6.93, 14.339], [1.132, 8.253, 17.474], [6.357, 0.763, 15.498], [7.7, 5.192, 13.304], [3.392, 7.656, 14.682], [9.958, 0.72, 14.265], [3.771, 3.085, 12.654]]}, "notes_on_the_results": {"known_limit": "Where our DFT code holds a lanthanide's 4f shell in the core, it uses pslibrary's PAW files with an added f projector. That projector was set by agreement with VASP, so a repeat in VASP isn't wholly independent. "}, "run_times": ["melt and quench of 2 cells with the learned potential PET-MAD, 64 runs (165 atoms): 2,053 to 5,616 s each on 4 vCPUs (AMD EPYC, Intel Xeon).", "r²SCAN relaxation in our DFT code, 128 runs (165 atoms): 130 to 933 s each on 16 vCPUs (AMD EPYC, Intel Xeon).", "HSE06 single point in our DFT code, 4 runs (165 atoms): 661 to 766 s each on 16 vCPUs (AMD EPYC)."]}